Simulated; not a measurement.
{"formula": "Hf3Si2", "space_group": "P4/mbm", "property": "relaxed structure and ground state", "method": {"name": "rVV10", "program": "VASP 6.6.1", "in_general": "The crystal is relaxed with density functional theory in VASP, a plane-wave PAW code, using rVV10, a nonlocal van der Waals functional, with spin. DFT starts from a learned potential's guess (PET-MAD or PET-OMat) where that lies near the starting structure, and from the starting structure too where the guess goes far. A few collinear magnetic orders are tried wherever a moment survives, and the relaxation keeps the starting symmetry unless such an order lowers it. All this is at 0 K, for perfectly ordered crystals, without zero-point energy, spin–orbit coupling or a Hubbard U. VASP gives the energies, forces and stresses, and our own optimiser moves the atoms and the cell, with the stress corrected for the finite cutoff."}, "structure": {"cell": {"a": 7.056, "c": 3.67}, "sites": [["Hf", "2a", 0, 0, 0], ["Hf", "4h", 0.1736, 0.6736, 0.5], ["Si", "4g", 0.3762, 0.8762, 0]], "relaxed_in": "rVV10", "starting_structure": "a calculated one from the Materials Project", "before_relaxation": {"space_group": "P4/mbm", "cell": {"a": 6.99, "c": 3.663}, "sites": [["Hf", "2a", 0, 0, 0], ["Hf", "4h", 0.1732, 0.6732, 0.5], ["Si", "4g", 0.3764, 0.8764, 0]]}}, "values": {"volume_Å3_per_atom": 18.27, "density_g_per_cm3": 10.75, "formation_energy_eV_per_atom": -0.7, "band_gap_eV": 0.0, "magnetic_order": "none"}, "notes_on_the_results": {"notes": ["Relaxed Hf₃Si₂: space group P4/mbm, 10 atoms in the primitive cell, 18.27 Å³ per atom, 10.75 g/cm³", "Neighbours: Hf1 has 4 Si at 2.79 Å and 10 Hf (8 at 3.19 and 2 at 3.67 Å). Hf2 has 6 Si (2 at 2.73 and 4 at 2.81 Å) and 11 Hf at 3.19 to 3.69 Å. Si has 1 Si at 2.47 Å and 8 Hf (2 at 2.73, 2 at 2.79 and 4 at 2.81 Å).", "Formation energy: −0.700 eV per atom, from hcp Hf (space group P6_3/mmc) and Si (space group Fd-3m).", "Magnetism: no moments. No lower state came from starting with parallel spins.", "Band gap (rVV10): none, so it is a metal. The density of states at the Fermi level, averaged over about 0.1 eV, is 0.70 per eV per atom."]}, "run_times": {"this_calculation": ["VASP, rVV10 single point, 4 runs (10 atoms): from 45 s (24 k-points, spin-polarised, light settings) to 87 s (160 k-points, spin-polarised, light settings) on 16 vCPUs, summing to 4.5 min.", "The learned potential PET-OMat, finite-difference Hessian to precondition DFT's relaxation (10 atoms): 12 s on 4 vCPUs (Intel Xeon).", "VASP, rVV10 relaxation (10 atoms, 108 k-points, 4 steps): 4.0 min on 16 vCPUs (AMD EPYC).", "VASP, rVV10 single point with band energies (10 atoms, 224 k-points, bands at 74 k-points): 2.3 min on 16 vCPUs (AMD EPYC).", "Together these used 2.9 vCPU-hours."]}}